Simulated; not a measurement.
{"formula": "HfNb3Ru4", "space_group": "Pmmm", "property": "Bader charges", "method": {"name": "r²SCAN, with Bader's analysis of the density", "program": "our DFT code", "known_error": "In our tests on over 100 crystals, our DFT code's and VASP's mean charges of an element differed by 0.01 e in the median, and by about 0.3 e at most, in perchlorates, where our DFT code's match a calculation with all the electrons."}, "notes": ["Sites are numbered by element in the order of the structure's list, and are given only where an element's atoms differ by 0.05 e or more.", "A Bader charge is not an oxidation state: in a salt it's usually smaller, and in an alloy it also counts how the atoms share the space.", "Our own script averages the atoms' charges, and gives any maximum of the density on a bond between two like atoms of a non-metal or metalloid to those atoms.", "Electrons between the atoms, as in an electride, count as an atom's unless the density has a maximum there.", "The values leave out spin–orbit coupling.", "The remaining notes are on the crystal's structure and ground state.", "The magnetic orders were compared without spin–orbit coupling, which is strong on Ru, and can change which is lowest.", "r²SCAN can give a metal moments that are too large, or that the real one lacks, and can choose the wrong order."], "values": {"mean_charges_e": {"Hf": 1.58, "Nb": 1.12, "Ru": -1.24}, "charges_of_unlike_sites_e": {"Ru1": -1.3, "Ru2": -1.16, "Ru3": -1.24}, "mean_basin_volumes_Å3": {"Hf": 12.3, "Nb": 13.5, "Ru": 18.9}}, "structure": {"cell": {"a": 3.158, "b": 4.505, "c": 9.032}, "sites": [["Hf", "1a", 0, 0, 0], ["Nb", "1c", 0, 0, 0.5], ["Nb", "2r", 0, 0.5, 0.2572], ["Ru", "1f", 0.5, 0.5, 0], ["Ru", "1h", 0.5, 0.5, 0.5], ["Ru", "2s", 0.5, 0, 0.2479]], "relaxed_in": "r²SCAN", "starting_structure": "a calculated one from the Alexandria database"}, "ground_state": {"method": "r²SCAN", "program": "our DFT code", "energy_above_hull_meV_per_atom": 80, "magnetic_order": "ferromagnetic"}, "run_times": {"this_property": ["Our DFT code, r²SCAN single point with Bader charges (8 atoms, 704 k-points, spin-polarised): 65 s on 16 vCPUs (Intel Xeon)."]}}